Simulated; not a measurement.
{"formula": "NaBa3IrO6", "space_group": "R-3c", "property": "electronic permittivity and Born charges", "method": {"name": "HSE06 perturbation theory, with the ions held, on the structure from r²SCAN, in its magnetic order and averaged over that order's domains", "program": "dft", "known_error": "In our tests of HSE06 on 15 magnetic insulators, beside four in which it gave no value or didn't finish, the electronic permittivity was typically 6% from the measured one, and no crystal's mean error was much over 10%, except in two compounds of Eu, whose values were 20 and 51% too high, but no tested crystal had a moment on a 4d or 5d metal."}, "notes": ["The indices and the reflectance, at normal incidence, hold well below the gap and above the vibrations, and the polarisability is by Clausius and Mossotti's relation. A single permittivity is a mean over directions, and the single index and the reflectance follow from the mean electronic permittivity. The principal indices are listed lowest first, and the birefringence is their spread.", "Tensors have x along a and y in the plane of a and b, and a Born tensor is that of the atom at its site's listed position, with a row for each direction of the field.", "The structure's stability wasn't tested in HSE06.", "The values leave out spin–orbit coupling.", "The remaining notes are on the crystal's structure and ground state.", "The magnetic orders were compared without spin–orbit coupling, which is strong on Ir, and can change which is lowest.", "r²SCAN can choose the wrong magnetic order, or give one to a crystal that really has none."], "caution": "Some of these results are doubtful; see the notes after them.", "values": {"electronic_permittivity": 4.4, "refractive_index": 2.1, "principal_refractive_indices": [2.061, 2.116, 2.116], "birefringence": 0.056, "reflectance_below_the_gap": 0.126, "electronic_polarisability_Å3_per_formula_unit": 22.4, "electronic_permittivity_tensor": [[4.48, 0, 0], [0, 4.48, 0], [0, 0, 4.25]], "born_charges_e": [{"site": "Na", "mean": 0.99, "tensor": [[0.71, 0, 0], [0, 0.71, 0], [0, 0, 1.55]]}, {"site": "Ba", "mean": 2.88, "tensor": [[2.86, 0, 0], [0, 3.22, 0.66], [0, 0.61, 2.55]]}, {"site": "Ir", "mean": 4.75, "tensor": [[4.89, 0.01, 0], [-0.01, 4.89, 0], [0, 0, 4.46]]}, {"site": "O", "mean": -2.39, "tensor": [[-2.06, 0.56, -0.5], [0.51, -2.85, 0.99], [-0.46, 0.92, -2.27]]}]}, "structure": {"cell": {"a": 10.143, "c": 11.9}, "sites": [["Na", "6a", 0, 0, 0.25], ["Ba", "18e", 0.3562, 0, 0.25], ["Ir", "6b", 0, 0, 0], ["O", "36f", 0.0169, 0.167, 0.4008]], "relaxed_in": "r²SCAN", "starting_structure": "a measured one from the Crystallography Open Database"}, "ground_state": {"method": "r²SCAN", "program": "dft", "energy_above_hull_meV_per_atom": 0, "magnetic_order": "antiferromagnetic"}, "notes_on_the_results": {"notes": ["Where the gap without exact exchange is narrow or closed, as it is here, HSE06's electronic permittivity can be far off.", "The remaining notes are on the crystal's structure and ground state.", "In its magnetic order, a distortion strains the crystal by up to 0.8% and shifts atoms by up to 0.05 Å, which is averaged out in the structure that is given.", "The ground state's band edges weren't searched for again with spin–orbit coupling, so its gap with that may be too wide.", "Without a U, the gap in r²SCAN of a compound with moments on an open d shell can be several times too narrow.", "By the formula's charges, its Ir has four 5d electrons, and in an octahedron spin–orbit coupling usually leaves such an ion with no moment (J = 0). So the real crystal may well have no moments on Ir, and no order of them. In our tests K₂OsBr₆ and Ba₂YIrO₆ kept their moments even with the coupling, though both are really non-magnetic (Warzanowski et al., doi:10.1103/PhysRevB.108.125120, 2023; and Hammerath et al., arXiv:1707.06027, 2017)."]}, "run_times": {"this_property": ["HSE06 single point (88 atoms, 8 k-points, spin-polarised): 31 min on 16 vCPUs (AMD EPYC).", "HSE06 DFPT permittivity and Born charges with their ground state (88 atoms, 8 k-points, further k-points of its own for the field's response, spin-polarised): 2.3 h on 32 vCPUs (Intel Xeon).", "Together these used 82 vCPU-hours."]}}